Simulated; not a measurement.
{"step": "SiH(CH3)3* → SiH(CH3)2* + CH3*", "covered_by": "hfac*, 3 in the cell, or 1.9 a nm²", "abbreviations": {"hfac": "hexafluoroacetylacetonate, C5HO2F6"}, "face": "Ir(111)", "about": "Part of a network of reactions for the thermal atomic layer deposition of Ir on itself. The slab was cut from the crystal at rev-vdW-DF2's lattice (a = 3.859 Å), and is 11.1 Å thick, with its lowest 67% of atoms held. In rev-vdW-DF2's tests of this slab with Cl, CO and an adatom, a finer k-mesh than the energies' moved an energy of adsorption by up to 0.02 eV (1.0%), a wider cell (where the site was the same) by 0.05 eV (2.3%), and more held layers by 0.06 eV (2.9%), where the percentages are of those energies' mean size.", "method": "Plane-wave PAW DFT in our DFT code. rev-vdW-DF2 made the structures and vibrations, from starts that learned potentials proposed, and r²SCAN+rVV10, optB88-vdW and RPBE are single points on those structures. optB88-vdW is close kin to rev-vdW-DF2, so their agreement shows little. RPBE has no dispersion, so it binds large fragments too weakly, to the slab and to each other. A star marks what is adsorbed. Energies are electronic, with no zero-point energy unless they say so. PET-MAD ran with D3 dispersion. The slab is Ir150, with its lowest 100 atoms held, in a cell of 1.61 nm² by 30 Å, with a dipole correction. Its k-mesh is 2×2 shifted for structures and 3×3 shifted for energies, which are extrapolated from a Gaussian smearing of 0.2 eV. Each energy had a search for lower electronic states. rev-vdW-DF2's also tested for a magnet, and the other methods have spin only where it found one. In a bond or a structure the slab's atoms are marked (s) and the layer's (l), and z is from the slab's highest atom under the layer alone. Atoms count as bonded within 1.22 times the sum of their covalent radii plus 0.1 Å, and hollows of different stacking aren't told apart. Wavenumbers are with the slab held still, so by the reduced mass the stretch of a bond to one of its atoms is too low, by up to about half where that atom is much the lighter. The layer is held still too, so the stretch of a heavy atom's bond to one of its light atoms can be several times too low. The layer's copies are spectators, and whatever the equation names is added to them. Every structure has that same count, which stay whole on the slab but are arranged anew, and its energy is taken against the layer alone, as its own search arranged it, which needn't be the lowest way. What is added can squeeze the spectators into the rest of a small cell, which can cost more than on a wide face at this coverage. Only a metal atom that is added, bare or in a complex, may bond to spectators, and not if one of its ligands is their like. Any other bond to one counts as another species, and so as another step. Whether such a layer would form, or last at a process's temperature, isn't tested here. Each reactant and product is at its lowest found, in a cell of its own with the whole layer. But SiH(CH3)3* was sought by landing the free molecule, so a lower form may lie behind a barrier. A path may pass through such a form, and the values still count from the given one.", "the_layer_alone_in_rev-vdW-DF2": {"copies_by_their_bonds": {"C to 1 Ir (×2); O to 1 Ir (×2)": 3}}, "search": "The learned potential PET-MAD began 36 scans and 80 guesses with the bonds half made, tried tops in 112 further arrangements of the spectators, and refined the lowest. DFT tried 1 of its lowest paths, and a lower one may exist. Moves between sites, of the spectators too, are taken to be faster than the step.", "known_errors": ["Against 15 barriers of small molecules on Ru, Rh, Ir and NiAl, derived from measurements (three are those of functionals that match molecular beams, one of them RPBE), the mean absolute error was 0.41 eV (46% of the mean size) in rev-vdW-DF2, 0.50 (55%) in r²SCAN+rVV10, 0.35 (39%) in optB88-vdW and 0.16 (18%) in RPBE. On average rev-vdW-DF2 put the 7 from the gas 0.56 eV (77%) too low, the 5 splittings on the surface 0.29 eV (31%) too low and the 3 recombinations 0.28 eV (22%) too high. In rev-vdW-DF2, 29 differences between them of over 0.2 eV (0.87 on average) were 58% off, and 86% had the right sign. So rev-vdW-DF2 missed our pass mark (0.2 eV and 25%, with differences under 50% off and 85% right in sign). RPBE met it. Trends between faces are barely tested. No measured case had a halogen, a precursor or a large ligand, or was on Mo or a silicide.", "That check is of clean faces. Among spectators only two values were checked, water's binding among O on Ru and CO's barrier to burning among O on Rh (with 0.44 of a layer, against the measured 0.5), and the mean absolute error was 0.18 eV (20% of the mean size) in rev-vdW-DF2, 0.33 (37%) in r²SCAN+rVV10, 0.18 (21%) in optB88-vdW and 0.27 (30%) in RPBE. These are too few for a pass.", "A lower arrangement may exist. A fragment that is no step's reactant has seldom had such a start.", "Of 161 random states and tops on covered faces, a search twice as long from another seed found one lower by over 0.1 eV for 29 (18%), by 1.12 eV at most, and only a higher one for 25. It found one for 1 of the 2 that had none.", "In 14 random cases with no spin in the narrower cells, VASP's r²SCAN+rVV10 gave the saddles' heights over their two ends within 0.008 eV of this program's on average (1.0% of their mean size), and 0.04 eV at worst."], "outcome": "The top is a saddle that was converged on DFT's forces, with a negative curvature along its mode. DFT relaxations from its two sides gave the structures before and after it. Those could stop at 0.05 eV/Å, so either may be a shelf and no true minimum.", "top_above_the_reactants_eV": {"covered": {"rev-vdW-DF2": 1.85, "r²SCAN+rVV10": 2.28, "optB88-vdW": 1.78, "RPBE": 1.52, "range": "0.76 eV, 41% of their mean size (0.50 eV without RPBE)"}}, "top_above_the_free_molecule_eV": {"covered": {"rev-vdW-DF2": 1.26, "r²SCAN+rVV10": 1.13, "optB88-vdW": 1.08, "RPBE": 3.32, "range": "2.24 eV, 132% of their mean size (0.18 eV without RPBE)", "signs": "agree"}, "clean": {"rev-vdW-DF2": 0.55, "r²SCAN+rVV10": 0.45, "optB88-vdW": 0.52, "RPBE": 1.71}}, "rise_of_the_top_from_the_clean_face_eV": {"rev-vdW-DF2": 0.71, "r²SCAN+rVV10": 0.68, "optB88-vdW": 0.56, "RPBE": 1.6, "range": "1.04 eV, 117% of their mean size (0.15 eV without RPBE)", "signs": "agree"}, "rates": {"about": "By transition-state theory, at kT/h over the highest in free energy of the top and the two sides, with no tunnelling, diffusion or count of equivalent paths. Where two fragments meet, a constant is per site, and is to be multiplied by both coverages. The adsorbate's atoms vibrate harmonically on a rigid slab, with imaginary modes and those under 50 cm⁻¹ raised to that, which understates the entropy of what is loosely bound. They leave out the layer's own vibrations and the entropy of its arrangements. The products apart have no energy here, so no rise to them is counted.", "°C": [200, 300, 400], "forward": {"rev-vdW-DF2_zero_point_change_to_the_top_eV": -0.05, "rev-vdW-DF2_prefactor_over_the_top_at_300_°C_per_s": "9.3e+13", "log10_rate_constant_per_s": {"rev-vdW-DF2": [-5.4, -1.9, 0.5], "r²SCAN+rVV10": [-9.9, -5.7, -2.7], "optB88-vdW": [-4.5, -1.2, 1.1], "RPBE": [-1.8, 1.0, 3.0], "range": [8.1, 6.7, 5.7], "range_without_RPBE": [5.4, 4.5, 3.8]}}, "from_the_gas": {"about": "Of an ideal gas that is trapped at every collision, and then either leaves or takes this step, on 15 sites a nm². It assumes a free way to where the path begins, which may be a ready hole in the layer, so the real chance may be orders of magnitude lower.", "collisions_per_site_and_s_at_10_Pa": [9400.0, 8500.0, 7900.0], "log10_chance_per_collision_if_the_way_in_is_free": {"rev-vdW-DF2": [-17.0, -14.5, -12.8], "r²SCAN+rVV10": [-15.6, -13.4, -11.8], "optB88-vdW": [-15.0, -12.9, -11.4], "RPBE": [-38.9, -32.6, -28.1], "range": [23.9, 19.7, 16.7], "range_without_RPBE": [2.0, 1.6, 1.4]}}}, "in_rev-vdW-DF2": {"apart": {"SiH(CH3)3*": "H to 1 Ir", "CH3*": "C to 1 Ir"}, "along_the_path": {"before": {"eV_against_the_top_on_the_structures_mesh": -1.44, "parting_Si5–C7_Å": 1.91, "bonded": "H to 1 Ir"}, "top": {"eV_against_the_top_on_the_structures_mesh": 0.0, "parting_Si5–C7_Å": 3.88, "bonded": "C to 1 Ir"}, "after": {"eV_against_the_top_on_the_structures_mesh": -2.98, "parting_Si5–C7_Å": 3.81, "bonded": "Si to 2 Ir; H to 1 Ir; C to 1 Ir"}}, "at_the_top": {"bonds_to_the_slab_Å": {"C7–Ir(s)": [2.12]}, "own_bonds_Å": {"C1–Si5": 1.82, "Si5–H6": 1.49, "Si5–C11": 1.83}, "bader_charge_e": 0.59, "bader_charges_e": {"C1": -0.88, "Si5": 2.55, "C7": -0.15, "C11": -0.84}, "work_function_eV": {"the_layer_alone": 6.14, "with_it": 5.0}, "moment_of_the_cell_μB": 0.18, "wavenumbers_cm-1": "78i 35 57 67 104 119 130 150 184 186 224 259 317 483 614 631 662 739 746 762 786 834 913 1169 1203 1237 1326 1343 1366 1372 1382 1401 2201 2828 2917 2933 2942 2983 3019 3030 3051 3056", "to_the_nearest_spectators_Å": ["H8–O(l) 2.30", "H3–F(l) 2.40", "H13–F(l) 2.42"], "structure_Å": "C1 0.00 0.00 3.31; H2 -0.29 0.85 2.66; H3 0.37 -0.78 2.61; H4 -0.87 -0.40 3.84; Si5 1.36 0.45 4.43; H6 1.27 0.02 5.85; C7 0.28 3.38 2.12; H8 -0.60 2.89 2.55; H9 1.22 2.95 2.50; H10 0.25 4.44 2.38; C11 2.86 1.40 3.97; H12 3.05 1.36 2.88; H13 3.74 1.02 4.51; H14 2.72 2.45 4.26; Ir(s) 0.23 3.12 0.01; O(l) -2.66 3.66 1.86; F(l) 0.32 -3.15 2.97; F(l) 5.06 -0.58 3.26"}}, "notes": ["Some of the clean face's values are from a cell of another width.", "Past the top further bonds part, to give Si(CH3)2* + CH3* + H*, so the path doesn't end at the equation's products.", "In RPBE the reactant lies above the free molecule at this structure, so barriers and rates from that state mean little there."], "run_times": ["a search for a fragment's layers with the learned potential PET-MAD (234 atoms): 5,997 s on 16 vCPUs (AMD EPYC).", "anneals by molecular dynamics, and relaxations with a learned potential, and not DFT (192 atoms): 169 s on one shared H100.", "relaxations with a learned potential, and not DFT (192 atoms): 3 s on one shared H100.", "rev-vdW-DF2 relaxation of a slab in our DFT code, 4 runs (192 atoms): 476 to 725 s each on 16 vCPUs (AMD EPYC).", "a run of our DFT code that needed more memory, 2 runs (192 atoms): 425 to 481 s each on 16 vCPUs (AMD EPYC).", "a run of our DFT code that needed more memory (192 atoms): 1,212 s on 32 vCPUs (AMD EPYC).", "rev-vdW-DF2 single point on a slab in our DFT code, with a search for lower electronic states (192 atoms): 1,584 s on 60 vCPUs (Intel Xeon).", "a search for a fragment's poses with the learned potential PET-MAD (164 atoms): 947 s on 16 vCPUs (Intel Xeon).", "a search for a step's saddles with the learned potential PET-MAD, 2 runs (164 to 206 atoms): 6,646 to 10,820 s each on 16 vCPUs (Intel Xeon).", "a search for a fragment's poses among spectators with the learned potential PET-MAD (206 atoms): 1,170 s on 16 vCPUs (AMD EPYC).", "rev-vdW-DF2 search for a saddle and its ends in our DFT code, with the learned potential PET-MAD choosing the steps (206 atoms): 7,778 s on 16 vCPUs (Intel Xeon).", "rev-vdW-DF2 single point on a slab in our DFT code, with a search for lower electronic states, 2 runs (192 to 206 atoms): 1,171 to 2,639 s each on 32 vCPUs (AMD EPYC, Intel Xeon).", "r²SCAN+rVV10 single point on a slab in our DFT code, with a search for lower electronic states (192 atoms): 1,039 s on 16 vCPUs (AMD EPYC).", "optB88-vdW single point on a slab in our DFT code, with a search for lower electronic states (192 atoms): 357 s on 16 vCPUs (AMD EPYC).", "RPBE single point on a slab in our DFT code, with a search for lower electronic states (192 atoms): 304 s on 16 vCPUs (AMD EPYC).", "rev-vdW-DF2 single point on a slab in our DFT code, with a search for lower electronic states (192 atoms): 203 s on 16 vCPUs (AMD EPYC).", "r²SCAN+rVV10 single point on a slab in our DFT code, with a search for lower electronic states (206 atoms): 3,032 s on 32 vCPUs (Intel Xeon).", "optB88-vdW single point on a slab in our DFT code, with a search for lower electronic states (206 atoms): 1,849 s on 32 vCPUs (Intel Xeon).", "RPBE single point on a slab in our DFT code, with a search for lower electronic states (206 atoms): 1,792 s on 32 vCPUs (Intel Xeon).", "rev-vdW-DF2 force constants of an adsorbate by finite differences in our DFT code, 3 runs (206 atoms): 2,357 to 6,053 s each on 16 vCPUs (Intel Xeon)."]}